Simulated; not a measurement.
{"series": "β-Hydride elimination from OEt in MMe2(OEt), in the gas", "what_changes": "the central atom, M", "about": "These values are gathered from the members' own records, and the series may have further members that aren't given here. A pair of members is compared in the methods that have both. The methods disagree on it if two put it in opposite orders, each by more than any stated margin, and it's otherwise too close to tell if one is within that margin. Signs are counted likewise. A percentage is null where the mean size is within the margin. Agreement between methods doesn't show that they're right.", "quantities": [{"quantity": "the reaction's enthalpy at 298 K, in kJ/mol", "methods_and_checks": ["Single points, in Gaussian bases, on PBE0-D3(BJ) structures, with shared vibrational and spin–orbit terms. CCSD(T) is in a triple-zeta basis, with MP2's correction to quadruple zeta. A member may never have been made. The check that follows covers only the members that are marked as within it. On 16 measured enthalpies of reductive elimination (of H2, CH4, SiH4 or a halogen, mostly from groups 13 and 14), ωB97M-V is off by a mean of 11 kJ/mol (3.7%), and passes the marks that were set beforehand."], "members": [{"member": "BMe2(OEt)", "ωB97M-V": 207.4, "PBE0-D3(BJ)": 212.0, "r²SCAN-D4": 208.5, "ωB97M(2)": 207.7, "CCSD(T)": 208.9}, {"member": "AlMe2(OEt)", "ωB97M-V": 201.8, "PBE0-D3(BJ)": 205.0, "r²SCAN-D4": 205.6, "ωB97M(2)": 200.1, "CCSD(T)": 204.3}, {"member": "GaMe2(OEt)", "ωB97M-V": 129.6, "PBE0-D3(BJ)": 135.8, "r²SCAN-D4": 135.5, "ωB97M(2)": 133.7, "CCSD(T)": 136.4}], "agreement": {"margin": 4.0, "all methods": {"on_each_member's_sign": {"agree": 3, "disagree": 0}, "on_each_pair's_order": {"agree": 2, "disagree": 0, "too_close_to_tell": 1}}, "PBE0-D3(BJ) against ωB97M-V": {"on_each_member's_sign": {"agree": 3, "disagree": 0}, "on_each_pair's_order": {"agree": 3, "disagree": 0}, "mean_difference": 4.67, "mean_absolute_difference_as_percent_of_the_mean_size": 2.6, "mean_absolute_difference_in_changes_between_members_as_percent_of_their_mean_size": 3.9}, "r²SCAN-D4 against ωB97M-V": {"on_each_member's_sign": {"agree": 3, "disagree": 0}, "on_each_pair's_order": {"agree": 2, "disagree": 0, "too_close_to_tell": 1}, "mean_difference": 3.6, "mean_absolute_difference_as_percent_of_the_mean_size": 2.0, "mean_absolute_difference_in_changes_between_members_as_percent_of_their_mean_size": 6.2}, "ωB97M(2) against ωB97M-V": {"on_each_member's_sign": {"agree": 3, "disagree": 0}, "on_each_pair's_order": {"agree": 3, "disagree": 0}, "mean_difference": 0.9, "mean_absolute_difference_as_percent_of_the_mean_size": 1.1, "mean_absolute_difference_in_changes_between_members_as_percent_of_their_mean_size": 7.5}, "CCSD(T) against ωB97M-V": {"on_each_member's_sign": {"agree": 3, "disagree": 0}, "on_each_pair's_order": {"agree": 3, "disagree": 0}, "mean_difference": 3.6, "mean_absolute_difference_as_percent_of_the_mean_size": 2.0, "mean_absolute_difference_in_changes_between_members_as_percent_of_their_mean_size": 6.8}}}, {"quantity": "the saddle point's enthalpy over the separate reactants at 298 K, in kJ/mol", "methods_and_checks": ["Single points, in Gaussian bases, on PBE0-D3(BJ) structures, with shared vibrational and spin–orbit terms. CCSD(T) is in a triple-zeta basis, with MP2's correction to quadruple zeta. A member may never have been made. The check that follows covers only the members that are marked as within it. A check on 9 measured activation energies (of β-hydride elimination from alkyls of B, Al and Ga, and of the decay of SiH4, Si2H6 and GeH4) missed its marks, as only 5 gave a saddle in PBE0. With ωB97M-V added for such saddles, 9 of the same cases give one, and ωB97M-V is off by a mean of 10 kJ/mol (6.3%), and most on Si2H6, whose saddle lies under its products. Its changes between like molecules are 83% off, and too few are clear for a verdict."], "members": [{"member": "BMe2(OEt)", "ωB97M-V": 220.5, "PBE0-D3(BJ)": 219.1, "r²SCAN-D4": 212.3, "ωB97M(2)": 222.2, "CCSD(T)": 224.2}, {"member": "AlMe2(OEt)", "note": "In enthalpy the saddle lies below the separate products, so parting those takes more than this barrier.", "ωB97M-V": 154.4, "PBE0-D3(BJ)": 152.1, "r²SCAN-D4": 143.5, "ωB97M(2)": 156.6, "CCSD(T)": 160.5}, {"member": "GaMe2(OEt)", "note": "In enthalpy the saddle lies below the separate products, so parting those takes more than this barrier.", "ωB97M-V": 128.1, "PBE0-D3(BJ)": 124.8, "r²SCAN-D4": 114.1, "ωB97M(2)": 131.7, "CCSD(T)": 133.5}], "agreement": {"margin": 4.0, "all methods": {"on_each_member's_sign": {"agree": 3, "disagree": 0}, "on_each_pair's_order": {"agree": 3, "disagree": 0}}, "PBE0-D3(BJ) against ωB97M-V": {"on_each_member's_sign": {"agree": 3, "disagree": 0}, "on_each_pair's_order": {"agree": 3, "disagree": 0}, "mean_difference": -2.33, "mean_absolute_difference_as_percent_of_the_mean_size": 1.4, "mean_absolute_difference_in_changes_between_members_as_percent_of_their_mean_size": 2.1}, "r²SCAN-D4 against ωB97M-V": {"on_each_member's_sign": {"agree": 3, "disagree": 0}, "on_each_pair's_order": {"agree": 3, "disagree": 0}, "mean_difference": -11.0, "mean_absolute_difference_as_percent_of_the_mean_size": 6.6, "mean_absolute_difference_in_changes_between_members_as_percent_of_their_mean_size": 6.3}, "ωB97M(2) against ωB97M-V": {"on_each_member's_sign": {"agree": 3, "disagree": 0}, "on_each_pair's_order": {"agree": 3, "disagree": 0}, "mean_difference": 2.5, "mean_absolute_difference_as_percent_of_the_mean_size": 1.5, "mean_absolute_difference_in_changes_between_members_as_percent_of_their_mean_size": 2.1}, "CCSD(T) against ωB97M-V": {"on_each_member's_sign": {"agree": 3, "disagree": 0}, "on_each_pair's_order": {"agree": 3, "disagree": 0}, "mean_difference": 5.07, "mean_absolute_difference_as_percent_of_the_mean_size": 3.0, "mean_absolute_difference_in_changes_between_members_as_percent_of_their_mean_size": 2.6}}}]}